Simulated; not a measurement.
{"formula": "SbAsO4", "space_group": "C2/c", "property": "spin–orbit splittings at the band edges", "method": {"name": "r²SCAN with spin–orbit coupling", "program": "dft", "known_error": "In our tests on 11 semiconductors with no atom heavier than tellurium, r²SCAN's split-off energies were typically 5% under the measured ones (in Carrier and Wei, arXiv:cond-mat/0403409), while its gaps are usually too narrow, and its spin splittings have had only one test against measurement (Sakano et al., arXiv:1205.3005)."}, "notes": ["The bands, and so the gap, were made self-consistent with spin–orbit coupling, with no atom moved.", "The crystal has an inversion, which with time reversal keeps every level twofold, so no band's spins are split.", "Coordinates of k are in the reciprocal axes of the conventional cell.", "The remaining notes are on the crystal's structure and ground state.", "The gap in r²SCAN is typically 20 to 30% too narrow, by our tests."], "values": {"r²SCAN_gap_without_the_coupling_eV": 3.15, "r²SCAN_gap_with_the_coupling_eV": 3.15, "valence_top_at": "near k = (0.28, 0.48, 0.01)", "conduction_bottom_at": "near k = (0.93, 0, 0)", "valence_spin_splitting_meV": 0, "valence_spin_splitting_coefficient_α_eV_Å": 0, "conduction_spin_splitting_meV": 0, "conduction_spin_splitting_coefficient_α_eV_Å": 0}, "structure": {"cell": {"a": 12.022, "b": 4.827, "c": 5.289, "beta": 104.64}, "sites": [["Sb", "4c", 0.25, 0.25, 0], ["As", "4e", 0, 0.1684, 0.25], ["O", "8f", 0.0891, 0.0876, 0.9634], ["O", "8f", 0.1934, 0.4387, 0.6671]], "relaxed_in": "r²SCAN", "starting_structure": "a calculated one from the Open Quantum Materials Database"}, "ground_state": {"method": "r²SCAN", "program": "dft", "energy_above_hull_meV_per_atom": 34, "magnetic_order": "none"}, "notes_on_the_results": {"notes": ["Without the coupling, neither edge is a threefold level that lies clear of the other bands, so no split-off energy is given.", "The remaining notes are on the crystal's structure and ground state.", "Another structure of this formula, a measured one (COD 9011214) in space group P2_1/m, whose strongest bonds, judged by their lengths, form layers, lies 13 meV per atom below the crystal."]}, "run_times": {"this_property": ["r²SCAN+SOC single point with band energies (12 atoms, 64 k-points, with a search for the band edges over many further k-points): 13 s on 16 vCPUs (Intel Xeon)."]}}